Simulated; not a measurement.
{"formula": "BaCa2Si6", "space_group": "Immm", "property": "orbital make-up of the electronic states", "method": {"name": "r²SCAN, with Löwdin's projections of the states", "program": "our DFT code", "known_error": "In our tests on 61 crystals, our DFT code and VASP agreed within 0.05 eV on a centre and 1 point on a share nine times in ten, but another choice of orbitals often changes a share by 10 to 60% of itself, and typically moves a centre by 0.1 eV, or by 0.3 for an early metal's d and 0.7 for a metal's p."}, "notes": ["Our DFT code projects the states on free atoms' orbitals, made orthogonal by Löwdin's method, and our own script averages over energy, so counts and shares are approximate.", "A shell's centre is the mean energy of the middle 80% of its filled states, over all its element's atoms, and its marks are the means around their 10% and 90% points. Its count includes its share of the bonds, so a formally empty shell has one too.", "Energies are from the Fermi level, and states are counted down to −17 eV. A shell may have gaps between its marks, so its centre is a mean and needn't be a level. Weight in a distant band can pull a mark far out, and the centre too.", "Densities of states are of both spins, and are converged to about 5%, except beside narrow peaks and in dips. Those at the Fermi level are averaged over about 0.1 eV, so beside a steep edge they take in its tail.", "The rest of the states lies in shells that aren't named, such as most elements' outer s, or in no orbital, as between the atoms. Most metals' empty p shells aren't projected on, so their neighbours' counts and shares take in part of that weight.", "The empty d shells of Ba and Ca are projected on for the shares, and not for the counts.", "The d shells of Ba and Ca are wide enough to take in part of the neighbours' states, so their weight at the Fermi level can be too high.", "These states are calculated without spin–orbit coupling, which would split Ba 5p."], "structure": {"cell": {"a": 4.205, "b": 9.28, "c": 10.816}, "sites": [["Ba", "2a", 0, 0, 0], ["Ca", "4j", 0.5, 0, 0.3413], ["Si", "4h", 0, 0.1353, 0.5], ["Si", "8l", 0, 0.2559, 0.3138]], "relaxed_in": "r²SCAN", "starting_structure": "a calculated one from the Alexandria database"}, "values": {"filled_shells": {"Ba 5p": {"electrons_per_atom": 6.0, "centre_eV": -14.33, "lower_mark_eV": -14.5, "upper_mark_eV": -14.2}, "Si 3p": {"electrons_per_atom": 3.3, "centre_eV": -3.5, "lower_mark_eV": -8.0, "upper_mark_eV": -1.0}}, "states_at_the_fermi_level_per_eV_per_atom": 0.15, "mean_states_per_eV_per_atom_in_ranges_from_the_fermi_level": {"−1.5 to 0 eV": 0.36, "−0.3 to 0 eV": 0.23, "0 to 0.3 eV": 0.17, "0 to 1.5 eV": 0.4}, "shares_at_the_fermi_level_percent": {"Si 3p": 56, "Ca 3d": 19, "Ba 5d": 8, "the rest": 17}, "states_at_the_fermi_level_per_eV_per_atom_of_its_element": {"Ba 5d": 0.11, "Ca 3d": 0.13, "Si 3p": 0.13}}, "ground_state": {"method": "r²SCAN", "program": "our DFT code", "energy_above_hull_meV_per_atom": 109, "magnetic_order": "none"}, "notes_on_the_results": {"notes": ["Within 1.5 eV of the Fermi level the density of states, per eV and atom and averaged over about 0.1 eV, is highest (0.66) at −1.10 eV. It stays above half of that from −1.68 to −0.83 eV, which reaches beyond those 1.5 eV. Within 1.5 eV of the Fermi level it is lowest (0.14) at +0.05 eV."]}, "run_times": {"this_property": ["Our DFT code, r²SCAN single point with density of states, 2 runs (9 atoms, 9×9×9 k-mesh, 17×17×17 k-mesh for the density of states): 38 to 45 s each on 16 vCPUs (AMD EPYC).", "Of these, the runs added for the analysis of the shells (methods run: r²SCAN) used 12 vCPU-minutes.", "Of these, the runs added for the analysis of the Fermi level (methods run: r²SCAN) used 10 vCPU-minutes.", "A calculation may also rest on runs that weren't added for it."]}}